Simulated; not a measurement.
{"material": "amorphous Hf₅₃Ti₄₇ oxide", "family": "amorphous high-κ oxides", "design": {"base": "Hf", "second": "Ti", "second_percent": 47, "third": null, "third_percent": 0, "fourth": null, "fourth_percent": 0, "nitrogen": 0}, "nominal_atomic_percent": {"Hf": 17.67, "O": 66.67, "Ti": 15.67}, "method": "The learned potential PET-MAD-S 1.6 cooled 6 melts of about 102 atoms (starting temperature 3800 to 4200 K) at 85 to 92 K/ps, with its pressure corrected to DFT's, to 45% of their starting temperature, and then to 300 K in a few ps. r²SCAN+rVV10 then relaxed each glass's atoms and volume at 0 K. Springs kept the hot anions from pairing. So fast a quench leaves more disorder than a real glass has, and the composition may really crystallise or unmix. VASP then calculated the cells in r²SCAN+rVV10 at one k-point, without spin. A cell counts as relaxed if no force is over 0.15 eV/Å. A learned potential proposes how the ions follow a strain or a field, and directions in which it slides are pinned. That can leave one cell's modulus a fifth too high. The moduli are Voigt's averages, an upper bound. Neighbours are counted within 1.32 times the cation's usual distance to its three nearest anions, and their means are over the cations. The mean bond length averages each kind of bond's median. The formation energy is from the elements' crystals and molecules, whose runs had their own cutoff and k-meshes, with no correction. The electrons' responses are plain r²SCAN's. The spectrum is of independent electrons on a finer mesh, with the empty bands raised by HSE06's shift. Tauc's line is fitted where α is 30,000 to 200,000 per cm, and no gap is given where it ends well below the cells' lowest transitions. The index is at 633 nm, from ε∞ in a finite field, with that spectrum's dispersion.", "check_against_measurements": {"summary": "Against measurements on dense films and bulk glasses of oxides and oxynitrides, this method's mean error, and its root-mean-square error in a change, were: density 1% low and 5% (45 cases); Young's modulus 18% low and 21% (29 cases); index 1% high and 3% (34 cases); dielectric constant κ 3% low and 37% (76 cases); Tauc gap 13% low and 23% (31 cases, and 1 with no value). Over amorphous materials of all sorts, they were 1% high and 2% for 50 bond lengths, and 1% high and 13% for 53 coordination numbers. No formation energy or thermal conductivity was compared.", "properties": {"density": {"bar": "met", "least_change_taken_as_resolved": "12%"}, "Young's modulus": {"bar": "missed, with an error in a change of 21% (23% among films), against a bar of 11% and 64% for predicting no change", "least_change_taken_as_resolved": "26%"}, "refractive index": {"bar": "missed, with an error in a change of 4.1% among films, against a bar of 3.5% and 19% for predicting no change", "least_change_taken_as_resolved": "7%"}, "dielectric constant κ": {"bar": "missed, with an error in a change of 37% (45% among films), against a bar of 15% and 90% for predicting no change", "least_change_taken_as_resolved": "57%"}, "Tauc gap": {"bar": "missed, with an error in a change of 23%, against a bar of 9% and 39% for predicting no change", "least_change_taken_as_resolved": "26%"}, "mean bond length": {"bar": "missed, with an error in a change of 2.7% among films, against a bar of 2% and 22% for predicting no change", "least_change_taken_as_resolved": "4%"}, "mean coordination number": {"bar": "missed, with an error in a change of 13% (15% among films), against a bar of 10% and 69% for predicting no change", "least_change_taken_as_resolved": "17%"}}}, "density_g_per_cm3": {"mean": 7.041, "standard_error": 0.034, "cells": 6}, "youngs_modulus_gpa": {"mean": 142.039, "standard_error": 6.991, "cells": 6}, "refractive_index": {"mean": 2.238, "standard_error": 0.005, "cells": 4}, "static_dielectric_constant": {"mean": 23.222, "standard_error": 0.327, "cells": 4}, "tauc_gap_ev": {"mean": 4.274, "standard_error": 0.045, "cells": 4}, "mean_coordination": {"mean": 6.137, "standard_error": 0.042, "cells": 6}, "mean_bond_length_angstrom": {"mean": 2.037, "standard_error": 0.005, "cells": 6}, "formation_energy_ev_per_atom": {"mean": -3.528, "standard_error": 0.004, "cells": 6}, "reuss_lower_bound_on_youngs_modulus_gpa": 125.29, "neighbours": {"Hf": {"O": {"number": 6.667, "median_distance_angstrom": 2.114}}, "O": {"Hf": {"number": 1.765, "median_distance_angstrom": 2.114}, "Ti": {"number": 1.304, "median_distance_angstrom": 1.935}}, "Ti": {"O": {"number": 5.542, "median_distance_angstrom": 1.935}}}, "spectrum": {"note": "Near and below the gap it includes the defect states that so fast a quench leaves.", "photon_energy_ev": [3.3, 3.8, 4.3, 4.8, 5.3, 5.8, 6.3, 6.8, 7.3], "epsilon_2": [0.0, 0.0, 0.048, 0.849, 2.71, 4.001, 4.359, 4.365, 4.815]}, "notes_on_the_results": {"remarks": ["HSE06's highest filled and lowest empty levels at Γ, which may be a defect's, lie 4.23, 4.11, 4.32, 4.35 eV apart in the cells. It puts the six levels on each side of the gap 1.22 eV further apart, on average, than r²SCAN does.", "Tauc's line is fitted to the cells' mean r²SCAN spectrum of independent electrons, raised by that much, where α is 30,000 to 200,000 cm⁻¹. α first reaches 10,000 cm⁻¹ at 4.45 eV and 100,000 cm⁻¹ at 4.90 eV.", "The cells' own indices are 2.227, 2.236, 2.241, 2.250, and those cells' mean density is 7.008 g/cm³."]}, "run_times": ["melt and quench on the learned potential PET-MAD-S 1.6 (with VASP's single points, to correct its pressure), 6 runs (102 atoms): 4,147 to 9,828 s each on 4 vCPUs (AMD EPYC, Intel Xeon).", "r²SCAN+rVV10 relaxation in VASP, 6 runs (102 atoms): 677 to 3,079 s each on 16 vCPUs (AMD EPYC, Intel Xeon).", "r²SCAN response to a field in VASP, 4 runs (102 atoms): 1,319 to 2,819 s each on 16 vCPUs (AMD EPYC).", "r²SCAN+rVV10 force constants in VASP, 4 runs (102 atoms): 748 to 1,099 s each on 16 vCPUs (AMD EPYC).", "r²SCAN+rVV10 elastic constants in VASP, 6 runs (102 atoms): 1,094 to 4,667 s each on 16 vCPUs (AMD EPYC, Intel Xeon).", "HSE06 levels in VASP, 4 runs (102 atoms): 202 to 392 s each on 16 vCPUs (AMD EPYC, Intel Xeon).", "r²SCAN optical spectrum in VASP, 4 runs (102 atoms): 551 to 1,059 s each on 16 vCPUs (AMD EPYC, Intel Xeon)."]}